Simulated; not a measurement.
{"property": "core-level binding energies and their shifts (XPS)", "surface": "Si(100)-(2×1), with one OH and one H on each dimer, and every OH on the same side of the row", "species": "NH3 (ammonia), adsorbed whole. No atom of it is within bonding distance of the surface. It donates 1 hydrogen bond and accepts 1 hydrogen bond.", "structure_from": "r²SCAN+rVV10 in our DFT code relaxed it, after a search with a learned potential. It's the lowest structure found in which the adsorbate stays whole, and its reactions, which may lead lower, weren't searched for. In that functional it lies at -0.72 eV from the clean slab and the free adsorbate.", "series": ["Core levels after adsorption of the hydrides of C, N, O and F on Si(100)-(2×1), with one OH and one H on each dimer, and every OH on the same side of the row, changing the element", "Core levels after adsorption of the hydrides of group 15 on Si(100)-(2×1), with one OH and one H on each dimer, and every OH on the same side of the row, changing the element", "Core levels after adsorption of ammonia and the methylamines on Si(100)-(2×1), with one OH and one H on each dimer, and every OH on the same side of the row, changing the number of methyl groups", "Core levels after adsorption of ammonia and the primary amines, RNH2, on Si(100)-(2×1), with one OH and one H on each dimer, and every OH on the same side of the row, changing the group R", "Core levels after adsorption of NHx on Si(100)-(2×1), with one OH and one H on each dimer, and every OH on the same side of the row, changing the number of H", "Core levels after adsorption of NH3 on the hydroxylated (100) faces of Si and Ge, changing the share of Ge", "Core levels after adsorption of NH3 on Si(100), changing how the surface is ended"], "slab": "The slab was cut from the bulk crystal, with 7 atomic layers and an H-capped back. The lowest 2 layers and their H are held. The best arrangements from annealing with the learned potential PET-MAD-S were at most 0.01 eV lower in DFT. Here its cell has 56 Si, 27 H, 4 O and N in all, on 1.18 nm², which makes 0.85 of the added species per nm². The clean face is metastable, as a rearranged form of a slab of 84 atoms lies about 0.8 eV lower in r²SCAN+rVV10.", "definition": "A binding energy is the energy that takes one electron out of that atom's core shell, with the other electrons relaxed and the nuclei held, as in the main line of an X-ray photoelectron spectrum (XPS). It counts from the clean face's vacuum level, with the substrate's own lines held where they are on the clean face, as spectra are aligned in practice. A measured spectrum counts from the sample's Fermi level, and so lies several eV lower, so it's the distances between the lines here, the substrate's included, that compare with one. A shift is this line less the other, so that a positive one is a higher binding energy. Its initial-state part is the change in the depth of the shell's Kohn–Sham level without a hole, and its final-state part is the rest, which is negative where the hole is better screened. Satellites, multiplets and vibrations are left out.", "method": "Plane-wave PAW DFT in VASP 6.6.1, in r²SCAN, HSE06 and PBEsol, all on that one structure, with a cutoff of 450 eV, real-space projectors, Gaussian smearing of 0.05 eV, a shifted 2×2 mesh, and the Coulomb kernel cut off across the vacuum. The PAW files are Si_GW, H, O and N_GW. Each energy is the difference of two self-consistent total energies, with and without the hole (ΔSCF). The hole is spherical and has no spin, and the rest of the core is frozen. The runs have no spin. The electron leaves the slab. Our own classical correction turns the thin slab, with a hole in every cell, into a thick solid with one hole. It treats the hole as a charge in a layered dielectric (after Komsa and Pasquarello, Phys. Rev. Lett. 110, 095505, 2013), whose permittivity is the slab's own answer to a field in r²SCAN. With a hole the bands' fillings are held, with few or no empty bands, so VASP's warnings of too few bands and of their order are expected. The energy is minimised until a step gains under 3 meV, or for at most 16 steps (twice, if those still gain over 30), in PBEsol from the ground state's orbitals, and then in each other functional from the last one's. That aims at the state which grows out of the ground state, though where the hole pulls an empty level down, electrons can drift into it. HSE06 took one point of that mesh, plus r²SCAN's change from there to the whole mesh. Charges are Bader's, from critic2, and count the hole's own. They're only a rough guide to a shift, since a hole makes its atom's basin swell, and the border between two atoms of one element moves easily. So a species' gain of Bader electrons overstates what the hole draws from the slab, most of all where its atom is bonded to the surface. A bond here is a distance within about 0.4 Å of the sum of two covalent radii.", "scale": "The calculation gives only differences, so each functional is made to match one measured line of each element, which no shift depends on: N 1s at 405.52 eV in NH3 gas (as given by Jana and Herbert, 2023); Si 2p3/2 at 107.1 eV in SiH4 gas (our estimate from the 107.3 eV that Ozaki et al., 2016 give for Si 2p, which we take for the doublet's centre).", "known_errors": "Our lab check was on bare and ended faces of Si, Ge, diamond and SiC, small organic molecules on Si and Ge, and bare III–V faces. r²SCAN missed 31 measured shifts between two lines of one element in one sample by 0.12 eV on average, or 25% of their mean size (HSE06 by 0.12 eV and PBEsol by 0.14 eV), and by 0.6 at most, and had the right sign in 24 of the 25 of 0.2 eV or more. It missed 6 distances between lines of unlike elements by 0.17 eV on average, or 0.06% (HSE06 by 0.16 eV and PBEsol by 0.24 eV), and by 0.3 at most. In a change of those from one species or surface to another it missed by 0.23 eV, or 25% of the changes' mean size. That met our own marks. On the molecules by which we chose the PAW files, r²SCAN's shifts differed on average from those of all-electron PySCF, whose whole core relaxes, by 0.04 eV for N (1%; 8 molecules; 0.02 eV in the final-state part alone) and 0.18 eV for Si (7%; 6 molecules; 0.11 eV in the final-state part alone). In tests on a few insulators and semiconductors, a line moved by 0.03 eV on average and 0.16 at most with the holes twice as far apart, at the same coverage (21 holes, in PBEsol); by 0.03 eV on average and 0.10 at most with a thicker slab (9 holes, in PBEsol); by 0.01 eV on average and 0.08 at most with a finer k-mesh (15 holes, in PBEsol); by 0.03 eV on average and 0.13 at most with a cutoff of 600 eV and exact projectors (9 holes, in r²SCAN). No shift of a surface species from a free molecule was checked against measurements, and such a one also has the error of the face's vacuum level. The lines are for this coverage, and include the field of the species in the other cells. In three PBEsol tests outside metals, a quarter of the coverage moved a line by 0.14 to 0.37 eV, or 14 to 27% of the species' change to the vacuum level. A line also depends on its structure: bonds 0.02 Å shorter moved one molecule's Hf 4f by 0.22 eV.", "substrate": {"about": "Its own lines are of a hole on one atom near the clean slab's middle, which is only 6 Å under its outermost atoms, moved by their initial-state shifts to the mean of that element's atoms there.", "binding_energy_eV": {"Si 2p3/2": {"r²SCAN": 103.57, "HSE06": 103.68, "PBEsol": 103.71}}, "standard_deviation_of_those_atoms'_levels_in_r²SCAN_eV": {"Si": 0.15}, "electronic_permittivity_in_the_slab's_middle_in_r²SCAN": 11.3, "change_of_the_vacuum_level_from_the_clean_face's_in_r²SCAN_eV": -0.13}, "lines": [{"line": "N 1s", "atom": "N1", "which_is": "N in NH3 (which has no bond to the surface), bonded to 3 H", "atoms_like_it_with_itself": 1, "bond_lengths_ang": {"H": [1.01, 1.01, 1.02]}, "hydrogen_bonds": ["accepted from O, 1.65 Å from the H", "donated to O, 2.02 Å from the H"], "height_over_the_clean_face's_outermost_heavy_atom_ang": 0.8, "binding_energy_eV": {"r²SCAN": 404.19, "HSE06": 404.2, "PBEsol": 404.12}, "shifts": [{"from": "free NH3's N bonded to 3 H", "eV": {"r²SCAN": -1.33, "HSE06": -1.32, "PBEsol": -1.4}, "initial-state_part_in_r²SCAN_eV": 0.73, "final-state_part_in_r²SCAN_eV": -2.06}], "in_r²SCAN": {"bader_charge_without_and_with_the_hole_e": [-1.28, -1.32], "species'_gain_of_bader_electrons_with_the_hole": 0.16, "correction_for_the_hole's_images_already_included_eV": 2.89}}], "agreement_of_the_functionals": {"shifts_whose_sign_they_agree_on": 1, "shifts_whose_sign_they_disagree_on": 0, "their_mean_span": "0.08 eV, or 6% of the shifts' mean size"}, "structure": {"about": "In Å, with z along the outward normal. The atoms with lines are numbered, and the rest of the species and the slab's nearest atoms follow.", "cell_ang": [[10.872, 0.0, 0.0], [0.0, 10.872, 0.0], [0.0, 0.0, 23.0]], "atoms": ["N1 0.00 0.00 0.00", "H -0.61 0.62 -0.53", "H -0.24 0.12 0.98", "H 0.96 0.32 -0.13", "H -0.11 -1.58 -0.46", "O 2.85 0.52 -0.83", "H -2.93 0.58 -0.96", "O -0.15 -2.54 -0.80", "H 3.43 1.23 -0.53", "H -0.17 3.30 -0.96", "Si 3.21 -0.03 -2.36", "Si -3.27 0.94 -2.38", "Si -1.47 1.87 -3.57", "Si -0.54 3.67 -2.37"]}, "run_times": ["the ground state of a slab in VASP, in PBEsol and then r²SCAN, with its answer to a field (88 atoms): 348 s on 16 vCPUs (AMD EPYC).", "the ground state of a slab in VASP, in PBEsol and then r²SCAN and then HSE06 (88 atoms): 645 s on 16 vCPUs (AMD EPYC).", "a core hole of a slab in VASP, in PBEsol and then r²SCAN (88 atoms): 245 s on 16 vCPUs (AMD EPYC).", "a core hole of a slab in VASP, in PBEsol and then r²SCAN and then HSE06 (88 atoms): 352 s on 16 vCPUs (Intel Xeon)."]}